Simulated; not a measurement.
{"formula": "Y2AlVO6", "space_group": "P2_1/c", "property": "phonon spectrum", "method": {"name": "harmonic phonons by finite displacements in r²SCAN+U", "program": "The DFT code for the forces and phonopy 4.13 for the interpolation, with our own scripts for the force constants and sums", "known_error": "In our tests of r²SCAN on magnetic insulators, mostly with a U, the highest optical frequency at Γ, without any longitudinal shift, was typically 1% from the measured one and at worst 35% (17 crystals), and the entropy, which lacks the spins' part, up to 22% too low (4)."}, "notes": ["The force constants are from frozen waves at 8 distinct wavevectors, on a superlattice that is at least 10 Å across.", "Its magnetic state has less symmetry than its space group, as has any distortion that comes with it, which can split modes, and where it makes two kinds of one named point, the softer is listed.", "The LO–TO splitting is from Born charges and ε∞ found by perturbation theory with PBEsol+U, on the crystal as relaxed in PBEsol+U, with a U of 2.4 eV on V, so the longitudinal modes and the highest frequency are less sure than the rest.", "The sums over the modes are given whether or not the crystal survives to each temperature, and leave out anharmonicity, thermal expansion and the spins' part.", "An instability between the calculated wavevectors could be missed, as could a weak one to a uniform strain.", "The Debye temperature is that of a Debye spectrum with the same mean frequency, and can lie far from the usual one, which rests on the sound waves.", "The dispersion's lines are in the reciprocal axes of the conventional cell, and run from Γ up to the wave that doubles the primitive cell. A point with * is interpolated, which is least sure for the lowest branches, and can make a real mode imaginary. At ζ = 0 the longitudinal modes have their shift for that direction.", "Wavevectors q are in the reciprocal axes of the conventional cell.", "The remaining notes are on the crystal's structure and ground state.", "In our tests on oxides, the gap in r²SCAN with a U missed measured ones by 0.5 eV on average, and was about as often too wide as too narrow.", "r²SCAN+U can choose the wrong magnetic order, or give one to a crystal that really has none."], "caution": "The crystal's structure or ground state is in some doubt; see the notes after the results.", "values": {"has_imaginary_modes": false, "highest_frequency_cm-1": 722, "optical_frequencies_at_gamma_cm-1": [117, 145, 149, 154, 169, 176, 183, 200, 202, 210, 216, 216, 226, 249, 264, 267, 274, 302, 307, 324, 334, 341, 342, 352, 354, 356, 366, 378, 386, 399, 404, 407, 421, 428, 447, 452, 457, 458, 471, 472, 477, 488, 490, 509, 520, 523, 548, 552, 565, 582, 589, 602, 607, 627, 668, 689, 717], "frequencies_at_zone_boundary_cm-1": {"q = (0, 0, 1/2)": [88, 88, 104, 104, 141, 141, 153, 153, 175, 175, 193, 193, 211, 211, 232, 232, 264, 264, 279, 279, 298, 298, 326, 326, 340, 340, 362, 362, 377, 377, 379, 379, 408, 408, 412, 412, 438, 438, 460, 460, 463, 463, 490, 490, 508, 508, 513, 513, 535, 535, 571, 571, 589, 589, 595, 595, 707, 707, 713, 713], "q = (1/2, 1/2, 1/2)": [102, 102, 127, 127, 132, 132, 143, 143, 160, 160, 210, 210, 217, 217, 244, 244, 254, 254, 274, 274, 294, 294, 312, 312, 324, 324, 340, 340, 358, 358, 394, 394, 414, 414, 415, 415, 435, 435, 450, 450, 467, 467, 481, 481, 507, 507, 532, 532, 552, 552, 586, 586, 602, 602, 629, 629, 660, 660, 699, 699], "q = (0, 1/2, 0)": [108, 108, 122, 122, 145, 145, 156, 156, 170, 170, 171, 171, 207, 207, 259, 259, 264, 264, 278, 278, 294, 294, 312, 312, 337, 337, 347, 348, 360, 360, 382, 382, 399, 400, 429, 429, 454, 454, 461, 461, 467, 467, 472, 472, 494, 494, 514, 514, 557, 557, 580, 580, 585, 585, 603, 603, 705, 707, 711, 711], "q = (0, 1/2, 1/2)": [112, 112, 116, 116, 134, 134, 134, 134, 174, 174, 181, 181, 242, 242, 250, 250, 266, 266, 280, 280, 294, 294, 304, 304, 338, 338, 359, 359, 362, 362, 385, 385, 403, 403, 428, 428, 434, 434, 454, 454, 469, 469, 472, 472, 500, 500, 519, 519, 557, 557, 565, 565, 577, 577, 589, 589, 719, 719, 722, 722], "q = (1/2, 0, 1/2)": [114, 114, 118, 118, 123, 123, 153, 153, 163, 163, 194, 194, 215, 215, 251, 251, 267, 267, 276, 276, 294, 294, 309, 309, 326, 326, 354, 354, 365, 365, 390, 390, 403, 403, 432, 432, 440, 440, 455, 455, 467, 467, 478, 478, 495, 495, 500, 500, 545, 545, 574, 574, 600, 600, 608, 608, 695, 695, 712, 712], "q = (1/2, 1/2, 0)": [115, 115, 118, 119, 132, 132, 140, 140, 170, 170, 184, 184, 237, 237, 257, 258, 266, 266, 279, 280, 282, 282, 294, 294, 333, 333, 342, 342, 356, 356, 388, 388, 417, 417, 428, 428, 437, 437, 452, 453, 459, 459, 479, 479, 506, 506, 522, 522, 557, 557, 575, 575, 595, 595, 606, 606, 693, 693, 701, 701], "q = (1/2, 0, 0)": [116, 126, 126, 126, 136, 137, 140, 146, 154, 155, 171, 174, 238, 242, 248, 251, 260, 279, 284, 291, 293, 297, 305, 316, 323, 325, 346, 350, 365, 365, 387, 390, 398, 408, 420, 431, 440, 448, 448, 455, 467, 469, 471, 479, 479, 503, 517, 518, 542, 555, 562, 567, 570, 583, 599, 616, 709, 711, 714, 721]}, "dispersion_cm-1": {"(ζ, 0, 0)": {"ζ = 0": [0, 0, 0, 117, 145, 149, 154, 170, 176, 183, 202, 203, 210, 216, 226, 249, 258, 264, 267, 274, 302, 307, 324, 334, 341, 344, 354, 354, 356, 373, 378, 399, 403, 404, 419, 421, 428, 447, 454, 457, 471, 472, 472, 489, 490, 509, 520, 522, 548, 552, 563, 580, 582, 589, 604, 627, 668, 689, 697, 717], "ζ = 1/4*": [79, 82, 116, 130, 136, 140, 142, 159, 166, 176, 180, 199, 218, 227, 237, 246, 251, 260, 263, 280, 301, 309, 310, 328, 329, 347, 348, 356, 369, 381, 386, 386, 388, 415, 418, 423, 430, 443, 446, 466, 471, 475, 482, 484, 492, 494, 502, 515, 547, 559, 562, 575, 586, 587, 593, 614, 697, 702, 706, 717], "ζ = 1/2": [116, 126, 126, 126, 136, 137, 140, 146, 154, 155, 171, 174, 238, 242, 248, 251, 260, 279, 284, 291, 293, 297, 305, 316, 323, 325, 346, 350, 365, 365, 387, 390, 398, 408, 420, 431, 440, 448, 448, 455, 467, 469, 471, 479, 479, 503, 517, 518, 542, 555, 562, 567, 570, 583, 599, 616, 709, 711, 714, 721]}, "(0, ζ, 0)": {"ζ = 0": [0, 0, 0, 117, 145, 149, 155, 169, 176, 183, 200, 202, 211, 216, 216, 226, 262, 264, 274, 278, 302, 313, 324, 334, 342, 352, 354, 356, 358, 366, 386, 396, 399, 407, 411, 421, 431, 447, 452, 458, 471, 472, 477, 488, 490, 509, 520, 523, 548, 549, 561, 565, 585, 602, 607, 624, 668, 689, 716, 717], "ζ = 1/4*": [59, 74, 106, 124, 140, 150, 155, 166, 167, 176, 180, 196, 202, 216, 234, 245, 254, 264, 272, 279, 296, 304, 320, 329, 342, 343, 346, 357, 364, 367, 384, 391, 392, 406, 418, 425, 440, 450, 454, 456, 469, 472, 480, 482, 493, 494, 515, 532, 538, 554, 569, 581, 582, 596, 600, 617, 684, 698, 715, 717], "ζ = 1/2": [108, 108, 122, 122, 145, 145, 156, 156, 170, 170, 171, 171, 207, 207, 259, 259, 264, 264, 278, 278, 294, 294, 312, 312, 337, 337, 347, 348, 360, 360, 382, 382, 399, 400, 429, 429, 454, 454, 461, 461, 467, 467, 472, 472, 494, 494, 514, 514, 557, 557, 580, 580, 585, 585, 603, 603, 705, 707, 711, 711]}, "(0, 0, ζ)": {"ζ = 0": [0, 0, 0, 117, 145, 149, 154, 169, 176, 183, 202, 210, 216, 216, 225, 247, 249, 264, 267, 274, 302, 307, 324, 334, 341, 343, 354, 356, 357, 378, 382, 394, 399, 404, 421, 425, 428, 447, 455, 457, 471, 472, 473, 489, 490, 509, 520, 520, 548, 552, 560, 565, 582, 589, 607, 627, 668, 689, 712, 717], "ζ = 1/4*": [47, 55, 85, 116, 137, 142, 151, 164, 173, 182, 196, 206, 211, 214, 226, 245, 256, 264, 275, 276, 293, 317, 318, 331, 336, 341, 347, 365, 374, 380, 380, 386, 396, 407, 419, 421, 432, 448, 452, 459, 462, 471, 480, 487, 501, 510, 513, 526, 533, 547, 566, 570, 577, 589, 603, 612, 686, 700, 713, 716], "ζ = 1/2": [88, 88, 104, 104, 141, 141, 153, 153, 175, 175, 193, 193, 211, 211, 232, 232, 264, 264, 279, 279, 298, 298, 326, 326, 340, 340, 362, 362, 377, 377, 379, 379, 408, 408, 412, 412, 438, 438, 460, 460, 463, 463, 490, 490, 508, 508, 513, 513, 535, 535, 571, 571, 589, 589, 595, 595, 707, 707, 713, 713]}}, "density_of_states": {"bin_width_cm-1": 40, "percent_of_modes": [0, 1, 4, 9, 6, 4, 9, 7, 7, 8, 8, 10, 7, 4, 8, 2, 0, 6, 0]}, "mean_frequency_cm-1": 377, "mean_frequency_by_element_cm-1": {"Y": 184, "Al": 415, "V": 320, "O": 445}, "debye_temperature_of_the_mean_frequency_K": 724, "widest_gap_cm-1": 31, "branch_groups": [{"branches": 56, "range_cm-1": [0, 629], "kinetic_energy_percent": {"O": 58, "Y": 21, "V": 10, "Al": 10}}, {"branches": 4, "range_cm-1": [660, 722], "kinetic_energy_percent": {"O": 89}}], "zero_point_energy_meV_per_atom": 70.2, "vibrational_free_energy_meV_per_atom": {"50 K": 70, "100 K": 69, "200 K": 62, "298 K": 49, "600 K": -29, "1000 K": -186}, "vibrational_entropy_J_per_K_mol_atoms": {"50 K": 0.6, "100 K": 3.1, "200 K": 10.1, "298 K": 16.7, "600 K": 31.5, "1000 K": 43.7}, "isochoric_heat_capacity_J_per_K_mol_atoms": {"50 K": 1.7, "100 K": 6.2, "200 K": 14.3, "298 K": 18.7, "600 K": 23.0, "1000 K": 24.2}, "isochoric_specific_heat_at_298_K_J_per_g_K": 0.531, "mean_on_site_force_constant_N_per_m": {"Y": 225, "Al": 299, "V": 354, "O": 207}, "rms_displacement_along_one_axis_at_298_K_Å": {"Y": 0.064, "Al": 0.058, "V": 0.054, "O": 0.07}, "rms_displacement_along_one_axis_at_0_K_Å": {"Y": 0.035, "Al": 0.042, "V": 0.035, "O": 0.053}, "rms_displacement_by_axis_at_298_K_Å": {"Y": {"a": 0.066, "b": 0.061, "c": 0.064}, "Al": {"a": 0.06, "b": 0.058, "c": 0.056}, "V": {"a": 0.054, "b": 0.055, "c": 0.055}, "O": {"a": 0.071, "b": 0.069, "c": 0.07}}}, "structure": {"cell": {"a": 5.244, "b": 5.482, "c": 9.107, "beta": 124.97}, "sites": [["Y", "4e", 0.2314, 0.0631, 0.749], ["Al", "2a", 0, 0, 0], ["V", "2d", 0.5, 0, 0.5], ["O", "4e", 0.1319, 0.211, 0.4459], ["O", "4e", 0.2475, 0.6963, 0.4502], ["O", "4e", 0.3438, 0.0309, 0.2441]], "relaxed_in": "r²SCAN+U (U = 1 eV on V)", "starting_structure": "a calculated one from the Alexandria database"}, "ground_state": {"method": "r²SCAN+U", "program": "dft", "energy_above_hull_meV_per_atom": 6, "magnetic_order": "antiferromagnetic", "kind_of_order_is_decided_in_this_method": false}, "notes_on_the_results": {"notes": ["The optical frequencies at Γ are without the shift of the longitudinal modes, which takes none above the highest.", "The zone's boundary is listed only where a wave doubles the cell. The softest mode there has 60% of its kinetic energy on Y, 23% on O and 12% on V, and moves the atoms mostly along a. Y moves furthest.", "The forces are those of its calculated antiferromagnetic order at 0 K.", "The remaining notes are on the crystal's structure and ground state.", "The magnetic order is undecided, since the lowest states are too close to rank with confidence.", "The gap depends on the order: in r²SCAN+U and on the same k-points, another state, with a net moment of 2.0 μB per formula unit, has a gap that is 0.19 eV narrower."]}, "run_times": {"this_property": ["r²SCAN+U single point, 274 runs (spin-polarised): from 43 s to 3.5 min (both of those: 40 atoms, 64 k-points) on 16 vCPUs, summing to 9.0 h.", "PBEsol+U single point, 2 runs (40 atoms, 24 k-points, spin-polarised): 34 to 47 s each on 4 vCPUs (AMD EPYC).", "PBEsol+U single point (40 atoms, 96 k-points, spin-polarised): 34 s on 16 vCPUs (AMD EPYC).", "PBEsol+U search for the lowest filling of the orbitals (40 atoms, 6 k-points, spin-polarised, light settings): 4.3 min on 4 vCPUs (AMD EPYC).", "PBEsol+U relaxation (40 atoms, 24 k-points, spin-polarised, 6 steps): 33 s on 16 vCPUs (AMD EPYC).", "PBEsol+U single point with band energies, 3 runs (40 atoms, 96 k-points, spin-polarised): from 47 s (bands at 22 k-points) to 73 s (bands at 69 k-points) on 16 vCPUs (AMD EPYC), summing to 3.1 min.", "PBEsol+U DFPT permittivity and Born charges with their ground state (40 atoms, 36 k-points, 144-point k-mesh for the field's response in a reduced basis, spin-polarised): 12 min on 16 vCPUs (AMD EPYC).", "phonopy, phonon spectrum and thermal properties from given force constants (20 atoms): 7 s on 4 vCPUs (AMD EPYC).", "phonopy, phonon density of states from given force constants (20 atoms): 3 s on 4 vCPUs (AMD EPYC).", "phonopy, phonon dispersion from given force constants (20 atoms): 2 s on 4 vCPUs (AMD EPYC).", "Together these used 149 vCPU-hours."]}}